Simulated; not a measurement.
{"reaction": "[BF(OH)₃]⁻ + HF ⇌ [BF₂(OH)₂]⁻ + H₂O", "what": "Exchange of hydroxide, oxide or water for HF, to give B(III) with 2 × fluoride, at a net charge of −1", "ligand": {"name": "fluoride", "as_a_neutral_molecule": "HF", "SMILES_without_its_movable_protons,_and_with_its_donors_numbered": "[F-:1]"}, "about": "An equilibrium in water at 25 °C and infinite dilution, of the sort that decides what wet etches, cleans and polishes dissolve and keep in solution. A complex here has one central atom, and is given in its lowest form found, with whatever number of bound waters that has. Ions and ligands are crossed to fill series, so many of these species would really precipitate, polymerise or react further, or form too slowly to be seen, and none of that is considered.", "series": ["Exchange of hydroxide, oxide or water for HF, to give M(III) with 2 × fluoride, at a net charge of −1", "Exchange of hydroxide, oxide or water for L, with a charge of 0, to give B(III) with 2 × L, at a net charge of −1", "Exchange of hydroxide, oxide or water for HF, to give B(III) with n × fluoride, at a net charge of −1", "Exchange of hydroxide, oxide or water for HF, to give B(III) with 2 × fluoride, at a net charge of q"], "method": {"solvent": "There are two models of the water, both inside a continuum. The fuller one gives each solute 12 explicit outer waters, beyond any that are bound to its centre. The other has no outer waters. The continuum has no hydrogen bonds, and hydrates small or highly charged ions too weakly, so without outer waters a reaction that neutralises charge is often too favourable by many powers of ten.", "structures": "The learned potential OrbMol-v2, with a cheap continuum and corrections from DFT, searched the number of bound waters, the donors, the protons' places, the shape and the conformation. The lowest forms were then relaxed in B3LYP-D4 by PySCF, in C-PCM water with SMD's radii, with def2-SVP on H to F, def2-TZVP on heavier atoms (less the main groups' f functions), and diffuse functions on N, chalcogens and halogens. They were ranked by their free energy in ωB97M-V, the main method, less 8 kJ/mol for each bound water, which is our estimate of its gain from outer waters. The lowest was given outer waters, as were any close second and any likely form with one or two more bound waters, which may last only among outer ones. The lowest of those was then taken, by that method and the potential's vibrations, or by DFT's own where those were in doubt. It's used in every method. The model with no outer waters uses the form from which that cluster was begun, which needn't be its own lowest. Except under its clusters, a species is described below as it is with no outer waters.", "outer_waters": "The learned potential searched about 250 arrangements of the outer waters on that form, and B3LYP-D4 relaxed the whole of the likeliest cluster in which the solute keeps its protons and ligands. Its vibrations are from one-sided differences of DFT's forces, less the potential's estimate of their anharmonic error. A solute X has the chemical potential of X(H₂O)₁₂, less that of (H₂O)₁₂ at a twelfth of the liquid's concentration. One minimum so stands for the liquid's many arrangements. Bound waters may come off as it relaxes, which leaves more than 12 outer ones, and those further ones are subtracted at water's own chemical potential. The solute's conformation isn't searched again among the waters, so it may keep an inner hydrogen bond that they would really open. A free ligand, or an ion with only water's ligands, usually has the mean of two or three independent searches. Any CCSD(T) value with outer waters is ωB97M-V's, plus what CCSD(T) changes in the reaction without them, in which each proton is for this counted as H₃O⁺ less H₂O. There is none if a species has another form among the waters.", "free_energies": "All methods share the terms for nuclear motion: a rigid rotor with B3LYP-D4's unscaled harmonic vibrations, from differences of its forces, with Grimme's free-rotor entropy for modes under about 100 cm⁻¹. Small imaginary wavenumbers, which waters' nearly free turns often give, count as real. The terms include the spin's multiplicity and the symmetry number, which for a complex and its clusters is that of its donors on the nearest ideal polyhedron, halved if it's chiral and its ligand isn't. A linear complex has the whole molecule's, if that is larger. Other forms, conformers and orbital degeneracy aren't counted. Solutes are at 1 mol/L, and water is the pure liquid.", "energies": "Final energies are single points by PySCF, in the def2-TZVPD basis with density fitting, in SMD's continuum of water at 25 °C, with SMD18's radii for Br and I and at least 2 Å for each metal. Elements past Kr have def2's scalar-relativistic core potentials, and there is no other relativity, no spin–orbit coupling and no counterpoise correction. The second continuum is C-PCM, with 1.2 times the van der Waals radii (1.32 Å for H, and at least 2.4 Å for metals) and no surface tensions. The values in a vacuum are on the same structures. There most ions with two or more negative charges don't bind their last electrons, which only the basis holds in. CCSD(T) is a composite estimate of its basis limit in a vacuum, with ωB97M-V's solvation energy added: Hartree–Fock in quadruple zeta, MP2's correlation extrapolated from triple and quadruple zeta (both by PySCF), and Psi4's DLPNO-CCSD(T) less its local MP2 in triple zeta, with its normal cut-offs, but for a tight one on pairs and looser ones on triples. The bases are jun-cc-pV(n+d)Z for H, B to F and Al to Cl, cc-pwCVnZ for the d block, and aug-cc-pwCVnZ less its highest diffuse shell for the heavier p block, with core potentials from Cu on. The d block's outer cores and the heavier p block's d shells are correlated, and other cores are frozen. On 14 small reactions of ours, the local approximation was 0.014 eV (0.6% of their mean size) from canonical CCSD(T) on average, and at most 0.04 eV (3%), and bound every complex a little too weakly.", "water": "With outer waters, a water molecule's chemical potential is the step from (H₂O)₁₂ to (H₂O)₁₃, by the means of about 16 searches of each. Without them, it's that of one molecule in the continuum, at 55.34 mol/L.", "properties": "Charges, spins and Wiberg's bond orders are of ωB97M-V's orbitals in SMD, in intrinsic atomic orbitals that are built on the free atoms' Hartree–Fock orbitals. The frontier levels are that calculation's too, where the lowest empty one is often a diffuse state, and the dipole is about the centre of mass.", "tests": "Of 464 species that were searched again with twice the starts, 13 came out over 14 kJ/mol lower with outer waters, which is 2.5 powers of ten in a constant, and 13 as much higher. The largest fall was 25 kJ/mol. Of 925 searches of outer waters on ions that had several, 1 ended over 25 kJ/mol above their middle one, or the lower of two. Such a stray is left out, but wouldn't be noticed in a complex with a ligand, which nearly always has only one. In 189 reactions with no outer waters, ωB97M-V/def2-QZVPPD was 2.9 kJ/mol from the main method on average (4.2% of their free energies' mean size). In 189 reactions with no outer waters, ωB97M-V by Psi4 was 0.9 kJ/mol from the main method on average (1.3% of their free energies' mean size).", "runs": "The runs below include those on rival forms, whose warnings needn't apply to the forms that are used."}, "results": [{"model": "with 12 outer waters", "equation": "[BF(OH)₃]⁻ + HF ⇌ [BF₂(OH)₂]⁻ + H₂O", "known_error": "We found too few measured constants of this sort to check it. As a rough guide, this is the check of our binding constants. Against 553 binding constants that were measured, or follow from measured constants, ωB97M-V's values with 12 outer waters were 2.5 powers of ten off on average (50% of their mean size), with a mean error of +1.8.", "scatter": "Independent searches of one solute's outer waters scatter by about 6 kJ/mol, which here is a standard deviation of about 1.5 in the value.", "log₁₀ K of exchange": {"ωB97M-V": 4.7, "PBE0-D3(BJ)": 4.6, "r²SCAN-D4": 3.4, "CCSD(T)": 4.7}, "agreement": "The 4 methods agree in sign, and span 1.3, or 28% of ωB97M-V's value. They share the structures and the model of the water, whose errors aren't in that spread."}, {"model": "with no outer waters", "equation": "[BF(OH)₃]⁻ + HF ⇌ [BF₂(OH)₂]⁻ + H₂O", "known_error": "We found too few measured constants of this sort to check it. As a rough guide, this is the check of our binding constants. Against 553 binding constants that were measured, or follow from measured constants, ωB97M-V's values with no outer waters were 9.3 powers of ten off on average (185% of their mean size), with a mean error of +9.3.", "log₁₀ K of exchange": {"ωB97M-V": 9.1, "PBE0-D3(BJ)": 9.0, "r²SCAN-D4": 9.5, "LC-ωPBE-D3(BJ)": 9.1, "CCSD(T)": 9.1}, "agreement": "The 5 methods agree in sign, and span 0.5, or 5% of ωB97M-V's value. They share the structures and the model of the water, whose errors aren't in that spread.", "in_another_continuum": {"ωB97M-V in C-PCM": 9.6}}], "free_energy's_parts_kJ_per_mol": {"ωB97M-V energy in a vacuum": -63.4, "ωB97M-V SMD solvation": 2.5, "B3LYP-D4 nuclear motion, with spin and symmetry": 8.9, "total with no outer waters": -51.9, "ωB97M-V change to the model with outer waters": 24.9, "total with 12 outer waters": -27.0}, "species": [{"species": "[BF(OH)₃]⁻", "spin": "singlet", "coordination_number": 4, "shape": "tetrahedral", "bonds_to_the_centre": [{"donor": "F", "B3LYP-D4_lengths_Å": [1.479], "ωB97M-V_bond_orders": [0.63]}, {"donor": "OH", "B3LYP-D4_lengths_Å": [1.46, 1.46, 1.46], "ωB97M-V_bond_orders": [0.79, 0.79, 0.79]}], "ωB97M-V_charges_e": {"B": 0.96, "F": -0.58, "OH, on average": -0.46}, "most_positive_proton": {"on": "O", "ωB97M-V_charge_e": 0.389, "B3LYP-D4_bond_length_Å": 0.967}, "ωB97M-V_levels_eV": {"highest filled": -10.559, "lowest empty": 0.783}, "ωB97M-V_dipole_D": 1.63, "ωB97M-V_SMD_solvation_energy_kJ_per_mol": -301.4, "CCSD_T1_diagnostic": 0.012, "B3LYP-D4_zero_point_energy_kJ_per_mol": 125.7, "symmetry_number": 3, "searched": {"relaxations by the learned potential": 264, "constitutions ranked by DFT": 4, "forms that DFT began to relax": 6}, "its_clusters_with_outer_waters": [{"hydrogen_bonds_given_to_the_outer_waters": 3, "hydrogen_bonds_taken_from_them": 6, "ωB97M-V_charge_on_them_e": -0.27, "B3LYP-D4_bonds_to_the_centre_Å": {"F": [1.459], "OH": [1.463, 1.464, 1.467]}, "ωB97M-V_chemical_potential_less_that_with_no_outer_waters_kJ_per_mol": -3.5}]}, {"species": "HF", "spin": "singlet", "most_positive_proton": {"on": "F", "ωB97M-V_charge_e": 0.511, "B3LYP-D4_bond_length_Å": 0.936}, "ωB97M-V_most_negative_donor's_charge_e": -0.51, "ωB97M-V_levels_eV": {"highest filled": -14.327, "lowest empty": 2.126}, "ωB97M-V_dipole_D": 2.17, "ωB97M-V_SMD_solvation_energy_kJ_per_mol": -17.9, "CCSD_T1_diagnostic": 0.01, "B3LYP-D4_zero_point_energy_kJ_per_mol": 23.4, "symmetry_number": 1, "searched": {"relaxations by the learned potential": 88, "constitutions ranked by DFT": 1, "forms that DFT began to relax": 1}, "its_clusters_with_outer_waters": [{"hydrogen_bonds_given_to_the_outer_waters": 1, "hydrogen_bonds_taken_from_them": 2, "ωB97M-V_charge_on_them_e": 0.17, "ωB97M-V_chemical_potential_less_that_with_no_outer_waters_kJ_per_mol": -12.1}, {"hydrogen_bonds_given_to_the_outer_waters": 1, "hydrogen_bonds_taken_from_them": 1, "ωB97M-V_charge_on_them_e": 0.16, "ωB97M-V_chemical_potential_less_that_with_no_outer_waters_kJ_per_mol": -9.1}, {"hydrogen_bonds_given_to_the_outer_waters": 1, "hydrogen_bonds_taken_from_them": 2, "ωB97M-V_charge_on_them_e": 0.17, "ωB97M-V_chemical_potential_less_that_with_no_outer_waters_kJ_per_mol": -8.6}]}, {"species": "[BF₂(OH)₂]⁻", "spin": "singlet", "coordination_number": 4, "shape": "tetrahedral", "bonds_to_the_centre": [{"donor": "F", "B3LYP-D4_lengths_Å": [1.442, 1.442], "ωB97M-V_bond_orders": [0.67, 0.67]}, {"donor": "OH", "B3LYP-D4_lengths_Å": [1.452, 1.452], "ωB97M-V_bond_orders": [0.81, 0.81]}], "ωB97M-V_charges_e": {"B": 1.02, "F, on average": -0.55, "OH, on average": -0.46}, "most_positive_proton": {"on": "O", "ωB97M-V_charge_e": 0.394, "B3LYP-D4_bond_length_Å": 0.967}, "ωB97M-V_levels_eV": {"highest filled": -10.453, "lowest empty": 0.795}, "ωB97M-V_dipole_D": 3.26, "ωB97M-V_SMD_solvation_energy_kJ_per_mol": -286.0, "CCSD_T1_diagnostic": 0.0118, "B3LYP-D4_zero_point_energy_kJ_per_mol": 96.1, "symmetry_number": 2, "searched": {"relaxations by the learned potential": 264, "constitutions ranked by DFT": 5, "forms that DFT began to relax": 4}, "B3LYP-D4_harmonic_wavenumbers_cm⁻¹": "234 248 353 388 484 489 520 733 829 910 1033 1085 1095 3831 3834", "B3LYP-D4_atoms_Å": "B 0.000 0.000 0.000; F -0.812 -0.772 0.908; F -0.900 0.559 -0.979; O 0.620 1.129 0.671; O 0.930 -0.936 -0.606; H 1.324 0.833 1.264; H 1.584 -0.471 -1.145", "its_clusters_with_outer_waters": [{"hydrogen_bonds_given_to_the_outer_waters": 2, "hydrogen_bonds_taken_from_them": 5, "ωB97M-V_charge_on_them_e": -0.19, "B3LYP-D4_bonds_to_the_centre_Å": {"F": [1.449, 1.45], "OH": [1.439, 1.449]}, "ωB97M-V_chemical_potential_less_that_with_no_outer_waters_kJ_per_mol": 2.4}], "the_first_cluster's_B3LYP-D4_atoms_Å": "B 0.000 0.000 0.000; F -0.586 -0.509 1.224; F -0.631 1.283 -0.239; O 1.412 0.268 0.178; O -0.328 -0.934 -1.045; H 1.963 -0.538 0.330; H 0.089 -0.686 -1.899; O 0.491 3.618 0.814; H -0.007 2.856 0.455; H 1.165 3.185 1.385; O 2.533 1.518 -1.934; H 2.317 2.477 -1.838; H 2.125 1.088 -1.135; O 1.896 4.169 -1.484; H 2.683 4.686 -1.254; H 1.408 4.049 -0.629; O 1.480 -3.818 1.558; H 0.817 -3.772 0.827; H 1.109 -3.248 2.265; O -0.332 -3.579 -0.513; H -0.017 -4.032 -1.309; H -0.314 -2.610 -0.742; O 5.121 1.318 -1.111; H 4.208 1.385 -1.496; H 5.710 1.692 -1.784; O 2.361 1.951 2.089; H 3.228 2.275 1.744; H 2.015 1.344 1.384; O 4.801 2.834 1.141; H 4.967 2.327 0.306; H 4.743 3.761 0.863; O 0.851 -0.055 -3.441; H 1.392 -0.723 -3.889; H 1.502 0.560 -3.021; O 3.088 -0.462 3.380; H 2.865 0.435 3.044; H 2.216 -0.898 3.497; O 0.611 -1.792 3.327; H -0.010 -1.873 4.067; H 0.131 -1.293 2.632; O 3.173 -1.729 0.837; H 2.639 -2.534 1.038; H 3.302 -1.311 1.718"}], "run_times": ["a search by a learned potential (OrbMol-v2, with a cheap continuum), with single points by B3LYP-D4 in C-PCM water in PySCF, 4 runs (2 to 8 atoms): 18 to 74 s each on 8 vCPUs (AMD EPYC).", "relaxation of the likeliest forms by B3LYP-D4 in C-PCM water, in PySCF, 4 runs (2 to 8 atoms): 16 to 95 s each on 4 vCPUs (AMD EPYC).", "a search by a learned potential (OrbMol-v2, with a cheap continuum), with single points and forces by B3LYP-D4 in C-PCM water in PySCF, 2 runs (7 to 8 atoms): 49 to 67 s each on 8 vCPUs (AMD EPYC, Intel Xeon).", "vibrations by B3LYP-D4 in C-PCM water, in PySCF, 4 runs (2 to 8 atoms): 5 to 49 s each on 4 vCPUs (AMD EPYC).", "def2-TZVPD single points in PySCF, in four functionals in SMD water, and in ωB97M-V also in C-PCM and a vacuum, 8 runs (2 to 8 atoms): 9 to 90 s each on 4 vCPUs (AMD EPYC).", "a search of outer waters by a learned potential (OrbMol-v2, with a cheap continuum), 5 runs (38 to 44 atoms): 374 to 795 s each on 32 vCPUs (AMD EPYC, Intel Xeon).", "relaxation with outer waters by B3LYP-D4 in C-PCM water, in PySCF, 5 runs (38 to 44 atoms): 313 to 647 s each on 16 vCPUs (AMD EPYC, Intel Xeon).", "vibrations with outer waters by B3LYP-D4 in C-PCM water, in PySCF, 5 runs (38 to 44 atoms): 856 to 1,628 s each on 32 vCPUs (AMD EPYC).", "def2-TZVPD single points in PySCF, in three functionals in SMD water, 2 runs (43 to 44 atoms): 461 to 629 s each on 16 vCPUs (AMD EPYC).", "def2-TZVPD single points in PySCF, in three functionals in SMD water, 3 runs (38 atoms): 551 to 857 s each on 8 vCPUs (AMD EPYC, Intel Xeon)."]}